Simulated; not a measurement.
{"formula": "MgZnTe2", "space_group": "P-4m2", "property": "point defect", "of": {"defect": "Zn on Te's site"}, "method": {"name": "HSE06 supercell at one k-point, with the atoms held where r²SCAN+rVV10 left them after a search in PBEsol, and corrected for its size", "program": "VASP 6.6.1, with our DFT code for the band gap and the permittivities, and pydefect 0.10.1 for the correction"}, "notes": ["Charges from +2 to −4 were calculated, in a supercell of 48 atoms whose images lie 11.7 Å apart. There, at one mean-value k-point, away from Γ, VASP relaxed 24 defect structures with PBEsol, and then, with r²SCAN+rVV10, the best at each charge that the defect held. A relaxation stops, often at its first step in the second functional, once it is predicted to gain under 4 meV more in the first or 8 meV in the second, and that gain is counted. One that runs out of steps may have up to 50 meV left. The size correction (after Kumagai and Oba) uses a static permittivity of 8.6 to 8.8 by axis.", "Only the nearest neighbours are listed, so longer bonds may be left out.", "The remaining notes are on the crystal's structure and ground state.", "The gap in r²SCAN+rVV10 is typically 20 to 30% too narrow, by our tests.", "With spin–orbit coupling a gap in r²SCAN+rVV10 is usually too narrow, so it needn't be nearer the real one than the gap without."], "caution": "Some of these results are doubtful; see the notes after them.", "values": {"host_band_gap_eV": 2.54, "stable_charges": [2, 1, 0, -1, -2], "transition_levels": [{"charges": "+2/+1", "above_valence_band_eV": 1.11, "below_conduction_band_eV": 1.43}, {"charges": "+1/0", "above_valence_band_eV": 1.36, "below_conduction_band_eV": 1.18}, {"charges": "0/-1", "above_valence_band_eV": 1.91, "below_conduction_band_eV": 0.63}, {"charges": "-1/-2", "above_valence_band_eV": 2.39, "below_conduction_band_eV": 0.16}]}, "structure": {"cell": {"a": 4.409, "c": 6.319}, "sites": [["Mg", "1a", 0, 0, 0], ["Zn", "1c", 0.5, 0.5, 0.5], ["Te", "2g", 0, 0.5, 0.2651]], "relaxed_in": "r²SCAN+rVV10", "starting_structure": "a calculated one, made by putting other elements into a structure from the Materials Project or the Crystallography Open Database and relaxing it with the learned potential PET-OMat"}, "ground_state": {"method": "r²SCAN+rVV10", "program": "our DFT code", "energy_above_hull_meV_per_atom": 21, "magnetic_order": "none"}, "notes_on_the_results": {"notes": ["VASP then ran HSE06 on six of the defect's structures and on the perfect cell, with the atoms held. Those are the states that were stable in r²SCAN or might become so, and the hybrid hasn't tested any other charge. The valence-band top is the perfect cell's highest level, moved by r²SCAN's step from its k-point to the true top, and the gap of 2.5 eV is HSE06's by our DFT code. These values leave out spin–orbit coupling, which narrows the ground state's gap by 0.26 eV.", "As the Fermi level rises through the gap, the defect's charge goes from +2 to +1, then 0, then −1, then −2. (+2/+1) lies 1.11 eV above the valence-band top and 1.43 eV below the conduction-band bottom. (+1/0) lies 1.36 eV above the valence-band top and 1.18 eV below the conduction-band bottom. (0/−1) lies 1.91 eV above the valence-band top and 0.63 eV below the conduction-band bottom. (−1/−2) lies 2.39 eV above the valence-band top and 0.16 eV below the conduction-band bottom.", "Counting from the valence-band top, the study from r²SCAN+rVV10's energies, in the same gap, has (+2/+1) at 0.90 eV; (+1/0) at 1.23 eV; (0/−1) at 1.79 eV; (−1/−2) at 2.37 eV.", "At a charge of −2, it has 2 Zn at 2.34 Å and 2 Mg at 2.68 Å, where Te had 2 Zn at 2.66 Å and 2 Mg at 2.77 Å, and lies 0.4 Å off the site. At a charge of −1, with one unpaired electron and 40% of the atoms' spin on two Zn, it has 2 Zn at 2.36 to 2.39 Å and 2 Mg at 2.77 Å, where Te had 2 Zn at 2.66 Å and 2 Mg at 2.77 Å, and lies 0.5 Å off the site. At a charge of 0, it has 2 Zn at 2.36 to 2.42 Å and 2 Mg at 2.99 Å, where Te had 2 Zn at 2.66 Å and 2 Mg at 2.77 Å, and lies 0.5 Å off the site. At a charge of +1, with one unpaired electron and 62% of the atoms' spin on three Zn, it has 2 Zn at 2.51 to 2.54 Å, where Te had 2 Zn at 2.66 Å and 2 Mg at 2.77 Å (of which 2 Mg are now 3.27 Å away), and lies 0.6 Å off the site. At a charge of +2, it has 2 Zn at 2.81 Å, 1 Mg at 3.13 Å and 2 Te at 3.34 to 3.37 Å, where Te had 2 Zn at 2.66 Å and 2 Mg at 2.77 Å (of which 1 Mg is now 4.34 Å away), and lies 1.2 Å off the site.", "That near the conduction-band bottom, and at so high a charge, (−1/−2) may not lie in the gap at all, given the error of the correction for the cell's size.", "HSE06 often makes so wide a gap too narrow, by a few tenths of an eV or, in the widest, by over 2 eV, so levels may lie further from one edge or both than is given, and one just inside the true gap may be missed.", "The remaining notes are on the crystal's structure and ground state.", "Another structure of this formula, one from Alexandria in space group I-42d, lies 6 meV per atom below the crystal."], "on_the_method": {"known_error": "This sort of defect wasn't checked systematically, but donors' levels deeper than 0.1 eV were 0.3 eV from measured ones on average, and anion vacancies' 0.5 eV."}}, "run_times": {"this_property": ["Our DFT code, r²SCAN single point, 2 runs (4 atoms): 5 s (72 k-points) and 7 s (294 k-points) on 4 vCPUs (AMD EPYC).", "Our DFT code, r²SCAN single point with band energies, 2 runs (4 atoms, 72 k-points): 5 s (bands at 10 k-points) and 9 s (bands at 63 k-points) on 4 vCPUs (AMD EPYC).", "Our DFT code, HSE06 single point with band energies (4 atoms, 72 k-points, bands at 2 k-points): 29 s on 16 vCPUs (AMD EPYC).", "Our DFT code, r²SCAN single point with band energies (4 atoms, 245 k-points, bands at 4 k-points): 4 s on 4 vCPUs (Intel Xeon 6975P-C).", "Our DFT code, r²SCAN DFPT Γ-point phonons, permittivity and Born charges with their ground state (4 atoms, 108 k-points, 256-point k-mesh for the density and further k-points of its own for the field's response): 42 s on 4 vCPUs (Intel Xeon 6975P-C).", "pydefect, finite-size charge corrections, 38 runs: 2 to 4 s each on 4 vCPUs (AMD EPYC), summing to 95 s.", "Its runs, timed or not, include those on the perfect crystal, and the semilocal search for the defect's structures."]}}